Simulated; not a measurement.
{"series": "H replaced by Cl (1/4 for each (1×1) cell), on H-ended (100) faces of the class: group IV", "what_changes": "the material, and with it the slab's cell and thickness", "about": "These values are gathered from the members' own records, and the series may have further members that aren't given here. A pair of members is compared in the methods that have both. The methods disagree on it if two put it in opposite orders, each by more than any stated margin, and it's otherwise too close to tell if one is within that margin. Signs are counted likewise. A percentage is null where the mean size is within the margin. Agreement between methods doesn't show that they're right.", "quantities": [{"quantity": "the mean energy of H(surface) + HCl(g) → Cl(surface) + H₂(g), in eV", "methods_and_checks": ["r²SCAN+rVV10, on the lowest structures that a search on learned potentials and DFT's relaxations found. A mean or a change counts from the starting surface. RPBE, rev-vdW-DF2 and HSE06 are single points on the r²SCAN+rVV10 structures and lattice, and of those only rev-vdW-DF2 has dispersion. The cell keeps the untreated lattice, so a modified layer can be strained. Energies have no zero-point, thermal or spin–orbit terms, and none is a barrier. Against measurements, r²SCAN+rVV10 overbound atoms on metals by a mean 12% of their bonds (28% for halogens), where RPBE erred by 5%, and its shifts of levels were off by 38%. Both missed our marks. No binding energy was checked on a semiconductor."], "members": [{"member": "Ge(100)-(2×1), with one H on each dimer atom, at 1.6 per nm²", "note": "The added atoms lie on the surface, and break none of its back bonds.", "r²SCAN+rVV10": -0.7, "RPBE": -0.57, "rev-vdW-DF2": -0.74, "HSE06": -0.52}, {"member": "Si(100)-(2×1), with one H on each dimer atom, at 1.7 per nm²", "note": "The added atoms lie on the surface, and break none of its back bonds.", "r²SCAN+rVV10": -0.85, "RPBE": -0.64, "rev-vdW-DF2": -0.85, "HSE06": -0.65}, {"member": "Si₀.₅Ge₀.₅(100)-(2×1), with one H on each dimer atom, at 1.6 per nm²", "note": "The added atoms lie on the surface, and break none of its back bonds.", "r²SCAN+rVV10": -0.86, "RPBE": -0.66, "rev-vdW-DF2": -0.86, "HSE06": -0.67}, {"member": "diamond(100)-(2×1), with one H on each dimer atom, at 4.0 per nm²", "note": "The added atoms lie on the surface, and break none of its back bonds.", "r²SCAN+rVV10": 0.61, "RPBE": 0.97, "rev-vdW-DF2": 0.54, "HSE06": 0.89}], "agreement": {"margin": 0.03, "all methods": {"on_each_member's_sign": {"agree": 4, "disagree": 0}, "on_each_pair's_order": {"agree": 5, "disagree": 0, "too_close_to_tell": 1}}, "RPBE against r²SCAN+rVV10": {"on_each_member's_sign": {"agree": 4, "disagree": 0}, "on_each_pair's_order": {"agree": 5, "disagree": 0, "too_close_to_tell": 1}, "mean_difference": 0.225, "mean_absolute_difference_as_percent_of_the_mean_size": 29.8, "mean_absolute_difference_in_changes_between_members_as_percent_of_their_mean_size": 15.4}, "rev-vdW-DF2 against r²SCAN+rVV10": {"on_each_member's_sign": {"agree": 4, "disagree": 0}, "on_each_pair's_order": {"agree": 5, "disagree": 0, "too_close_to_tell": 1}, "mean_difference": -0.0275, "mean_absolute_difference_as_percent_of_the_mean_size": 3.6, "mean_absolute_difference_in_changes_between_members_as_percent_of_their_mean_size": 5.5}, "HSE06 against r²SCAN+rVV10": {"on_each_member's_sign": {"agree": 4, "disagree": 0}, "on_each_pair's_order": {"agree": 5, "disagree": 0, "too_close_to_tell": 1}, "mean_difference": 0.212, "mean_absolute_difference_as_percent_of_the_mean_size": 28.1, "mean_absolute_difference_in_changes_between_members_as_percent_of_their_mean_size": 6.8}}}, {"quantity": "the rise of the vacuum level over the slab's inside, in eV", "methods_and_checks": ["r²SCAN+rVV10, on the lowest structures that a search on learned potentials and DFT's relaxations found. A mean or a change counts from the starting surface. RPBE, rev-vdW-DF2 and HSE06 are single points on the r²SCAN+rVV10 structures and lattice, and of those only rev-vdW-DF2 has dispersion. The cell keeps the untreated lattice, so a modified layer can be strained. Energies have no zero-point, thermal or spin–orbit terms, and none is a barrier. Against measurements, r²SCAN+rVV10 overbound atoms on metals by a mean 12% of their bonds (28% for halogens), where RPBE erred by 5%, and its shifts of levels were off by 38%. Both missed our marks. No binding energy was checked on a semiconductor."], "members": [{"member": "Ge(100)-(2×1), with one H on each dimer atom, at 1.6 per nm²", "r²SCAN+rVV10": 0.59, "RPBE": 0.57, "rev-vdW-DF2": 0.56, "HSE06": 0.62}, {"member": "Si(100)-(2×1), with one H on each dimer atom, at 1.7 per nm²", "r²SCAN+rVV10": 0.38, "RPBE": 0.37, "rev-vdW-DF2": 0.37, "HSE06": 0.41}, {"member": "Si₀.₅Ge₀.₅(100)-(2×1), with one H on each dimer atom, at 1.6 per nm²", "r²SCAN+rVV10": 0.36, "RPBE": 0.35, "rev-vdW-DF2": 0.35, "HSE06": 0.39}, {"member": "diamond(100)-(2×1), with one H on each dimer atom, at 4.0 per nm²", "r²SCAN+rVV10": 1.44, "RPBE": 1.4, "rev-vdW-DF2": 1.35, "HSE06": 1.47}], "agreement": {"margin": 0.03, "all methods": {"on_each_member's_sign": {"agree": 4, "disagree": 0}, "on_each_pair's_order": {"agree": 5, "disagree": 0, "too_close_to_tell": 1}}, "RPBE against r²SCAN+rVV10": {"on_each_member's_sign": {"agree": 4, "disagree": 0}, "on_each_pair's_order": {"agree": 5, "disagree": 0, "too_close_to_tell": 1}, "mean_difference": -0.02, "mean_absolute_difference_as_percent_of_the_mean_size": 2.9, "mean_absolute_difference_in_changes_between_members_as_percent_of_their_mean_size": 2.9}, "rev-vdW-DF2 against r²SCAN+rVV10": {"on_each_member's_sign": {"agree": 4, "disagree": 0}, "on_each_pair's_order": {"agree": 5, "disagree": 0, "too_close_to_tell": 1}, "mean_difference": -0.035, "mean_absolute_difference_as_percent_of_the_mean_size": 5.1, "mean_absolute_difference_in_changes_between_members_as_percent_of_their_mean_size": 7.5}, "HSE06 against r²SCAN+rVV10": {"on_each_member's_sign": {"agree": 4, "disagree": 0}, "on_each_pair's_order": {"agree": 5, "disagree": 0, "too_close_to_tell": 1}, "mean_difference": 0.03, "mean_absolute_difference_as_percent_of_the_mean_size": 4.3, "mean_absolute_difference_in_changes_between_members_as_percent_of_their_mean_size": 0.0}}}]}